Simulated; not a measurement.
{"material": "amorphous SiO₂/largely crystalline HfO₂ with an oxide layer of 75% In and 25% Ta", "family": "dipole layers between amorphous silica and largely crystalline hafnia", "design": {"dopant": "Ta", "codopant": "In", "share": 75}, "added_cations_1e14_per_cm2": {"In": 5.44, "Ta": 1.81}, "method": "Learned potentials made this structure. NEP89 quenched the two films, and PET-MAD relaxed them, and then, with every mass set to 25 u, melted the middle of the stack at 5000 K, held it at 3200 K for 4.5 ps, cooled it to 1400 K in 9 ps and then to 100 K, and relaxed it. r²SCAN at 500 eV (PAW, Γ point, dipole correction) then relaxed it for up to 12 steps, towards 0.12 eV/Å. Atoms tagged 0 stayed where the potentials put them, and those tagged 2 moved as one body. The undoped stacks' and crystalline oxides' values were calculated beforehand in the DFT code, with the same PAW files. A threshold shift is the vacuum step of a blank, which is the same stack with a layer of HfO₂, less this stack's.", "check_against_measurements": "This method missed its check: for six elements, differences between mean shifts were 0.32 V off, where 0.25 was allowed and predicting no change gives 0.44. That supports a large change's direction, and not its size. The other quantities are unchecked. No measured shift was compared for In.", "limits": "There is no silicon channel, gate metal or fixed charge, and the layer was put at the interface by hand. The potentials have no explicit long-range electrostatics. PET-MAD's energies favour large dipoles more than r²SCAN's do, so it probably exaggerates differences between layers. The slab's free faces can set its gap. The melt's height is fixed by an assumed volume for each oxide, which the added thickness mostly repeats.", "note": "This is one small glass. Its step scatters from glass to glass by 0.6 to 1.2 V, depending on the layer, so only the mean of many is a prediction. A state's shares are as the DFT code divides it among the atoms, and another division would give other shares.", "zero_of_the_shifts": "The blank only adds HfO₂ to HfO₂, which should shift nothing, yet its vacuum step lies 0.26 ± 0.05 V from that of the stack with no layer, for an unknown cause. So the zero of these shifts is unsure by about that much, and those from the blank were mostly more negative than the measured ones. This layer's mean shift is negative from the blank and positive from the stack with no layer, so the calculation doesn't show which way it moves a threshold.", "threshold_shift_of_all_cells_V": {"mean": -0.159, "standard_error": 0.066, "cells": 127, "mean_from_the_stack_with_no_layer": 0.106}, "r2SCAN": {"vacuum_step_hafnia_less_silica_eV": -2.385, "slab_gap_eV": 3.079, "highest_filled_state_shares": {"O": 0.96, "Si": 0.01, "Hf": 0.02, "In": 0.01, "Ta": 0.01}, "lowest_empty_state_shares": {"O": 0.54, "Si": 0.03, "Hf": 0.04, "In": 0.39, "Ta": 0.01}, "threshold_shift_V": 0.705, "largest_force_left_eV_per_angstrom": 0.106, "dopants": {"In": {"effective_coordination_number": 4.39, "oxygen_bond_angstrom": 2.114, "share_of_its_oxygens_on_Si": 0.4, "share_of_its_oxygens_on_Hf": 0.45}, "Ta": {"effective_coordination_number": 4.39, "oxygen_bond_angstrom": 1.899, "share_of_its_oxygens_on_Si": 0.1, "share_of_its_oxygens_on_Hf": 0.7}}, "Si_O_Si_bridges": 43, "oxygens_on_one_Si": 10, "O_O_bonds": 0}, "structure_from_the_learned_potentials": {"cell_angstrom": [10.5, 10.5, 29.0], "elements": "O O Si O O Si O Si Si O O O Si O O O O O O O O O O Si O O O O O Si Si O Si Si O O O O Si O O O O Si Si O Si Si Si O O Si Si O Si O O O Si O O O Si O Si O O Si O O O Si O O Hf O O O Hf O Hf O O O O O O Hf O O Hf O O O O O Hf O Hf O Hf O Hf O Hf Hf O Hf Hf Hf O Hf O O Hf O O Hf O Hf O Hf O O O O O O O O Hf Hf O Hf O O O O Hf O Hf O O O In In O O O Ta O O O O O In O O Ta O O O O In In In", "tags": "1011100100000111101111000110011001011110001000101000001011010010000110101212212112111221121111211222112222122221212121221122122111121112222112121111111111111111111111", "positions_angstrom": [[7.255, 8.286, 11.484], [4.267, 9.809, 8.64], [1.671, 1.374, 11.286], [1.983, 7.889, 15.334], [0.477, 2.335, 10.778], [1.011, 0.326, 6.593], [6.202, 9.382, 6.72], [8.177, 2.56, 13.109], [4.406, 6.244, 7.062], [1.91, 1.123, 5.491], [3.037, 5.492, 7.452], [6.726, 3.792, 5.032], [10.164, 8.204, 6.48], [1.209, 6.515, 9.725], [7.638, 2.257, 11.581], [0.942, 0.079, 11.935], [9.103, 4.142, 10.602], [7.624, 4.59, 7.45], [1.834, 9.058, 10.095], [9.698, 3.174, 12.962], [2.474, 2.203, 12.385], [2.698, 0.961, 10.092], [8.337, 10.475, 7.71], [10.288, 6.881, 9.022], [7.386, 8.302, 8.759], [2.057, 4.099, 9.266], [8.323, 1.107, 13.824], [5.408, 3.419, 7.314], [9.9, 5.67, 8.016], [0.564, 9.185, 11.18], [7.674, 0.398, 15.109], [10.489, 1.35, 7.298], [3.357, 1.663, 6.018], [1.922, 5.246, 10.426], [8.288, 2.269, 6.378], [0.928, 4.774, 11.652], [3.294, 5.572, 11.256], [4.99, 6.518, 13.179], [8.257, 8.29, 10.233], [9.252, 4.658, 5.528], [2.946, 2.609, 7.299], [0.332, 9.541, 5.867], [8.785, 0.149, 16.228], [2.288, 4.052, 7.628], [7.985, 3.82, 6.06], [8.599, 2.178, 9.014], [7.965, 3.058, 10.21], [4.647, 9.438, 7.099], [2.714, 10.105, 9.195], [0.233, 6.815, 5.845], [1.908, 10.267, 7.817], [6.268, 4.406, 8.303], [8.918, 1.454, 7.617], [4.84, 5.424, 5.696], [3.576, 2.464, 13.527], [10.433, 8.205, 8.094], [9.549, 9.337, 10.484], [6.585, 3.796, 9.746], [7.622, 9.087, 7.374], [9.094, 6.905, 10.098], [4.16, 0.255, 6.246], [5.475, 5.844, 8.27], [10.318, 3.606, 11.533], [4.175, 7.852, 6.852], [10.364, 5.351, 6.484], [8.543, 8.26, 6.321], [1.026, 4.237, 6.626], [3.881, 5.41, 12.787], [8.039, 6.551, 18.023], [4.233, 2.712, 5.102], [4.498, 1.183, 13.752], [5.255, 3.833, 5.717], [8.156, 7.721, 20.205], [6.762, 0.778, 23.908], [6.937, 2.678, 19.8], [6.765, 4.278, 23.918], [1.511, 0.776, 23.908], [8.579, 9.778, 18.858], [2.806, 9.518, 23.539], [7.194, 6.734, 15.014], [7.022, 6.079, 19.772], [9.532, 2.526, 22.148], [5.99, 0.816, 20.238], [9.88, 5.911, 14.65], [3.582, 0.594, 16.539], [9.203, 7.778, 23.96], [6.81, 6.024, 21.956], [4.37, 4.404, 18.445], [5.652, 4.287, 20.248], [6.807, 9.528, 21.95], [1.701, 5.999, 19.743], [2.962, 2.706, 17.979], [3.086, 0.894, 19.963], [2.894, 7.659, 19.98], [6.811, 2.534, 21.954], [5.51, 6.088, 18.433], [9.695, 4.037, 18.319], [1.559, 6.022, 21.956], [2.809, 2.522, 23.542], [6.763, 7.779, 23.909], [6.926, 9.411, 19.892], [8.169, 4.381, 19.701], [8.058, 9.524, 23.534], [4.279, 9.52, 22.148], [0.145, 0.776, 22.434], [8.059, 2.524, 23.538], [5.61, 9.603, 18.354], [8.059, 6.025, 23.541], [2.807, 6.02, 23.543], [0.144, 7.775, 22.435], [3.952, 7.772, 23.966], [4.393, 0.772, 18.454], [3.957, 4.27, 23.968], [8.464, 2.108, 18.591], [5.393, 7.772, 22.438], [0.408, 7.841, 20.274], [4.281, 6.022, 22.155], [9.724, 0.62, 17.874], [1.51, 7.772, 23.911], [0.148, 4.275, 22.438], [0.093, 5.951, 18.474], [1.729, 9.514, 19.888], [9.203, 0.772, 23.959], [9.53, 9.526, 22.143], [6.499, 1.318, 15.832], [3.951, 0.767, 23.961], [1.561, 2.532, 21.955], [0.627, 3.969, 16.537], [0.382, 4.134, 20.237], [0.502, 0.72, 20.307], [4.351, 7.816, 18.498], [5.398, 4.274, 22.442], [3.072, 9.496, 18.349], [1.748, 2.509, 19.886], [2.695, 2.794, 14.89], [4.283, 2.524, 22.155], [1.557, 9.523, 21.952], [9.206, 4.273, 23.962], [5.392, 0.772, 22.436], [5.609, 7.828, 20.265], [9.543, 7.831, 18.628], [1.514, 4.275, 23.916], [0.52, 9.433, 18.177], [9.531, 6.025, 22.152], [6.499, 3.48, 15.818], [3.64, 6.381, 15.716], [5.542, 2.589, 18.297], [4.763, 4.527, 16.352], [6.774, 9.57, 14.573], [1.746, 2.541, 16.471], [2.694, 5.709, 13.919], [4.471, 8.158, 16.397], [0.543, 7.975, 12.214], [4.331, 3.863, 13.099], [3.028, 6.076, 17.923], [0.938, 6.889, 13.83], [0.447, 2.329, 18.316], [9.567, 7.814, 16.565], [8.664, 6.266, 16.001], [2.91, 4.327, 19.914], [8.327, 4.366, 16.711], [0.862, 0.85, 16.327], [7.253, 3.554, 13.947], [6.684, 7.696, 13.3], [4.949, 10.328, 15.252], [1.963, 9.516, 16.501]]}, "structure_after_r2SCAN": {"cell_angstrom": [10.5, 10.5, 29.0], "elements": "O O Si O O Si O Si Si O O O Si O O O O O O O O O O Si O O O O O Si Si O Si Si O O O O Si O O O O Si Si O Si Si Si O O Si Si O Si O O O Si O O O Si O Si O O Si O O O Si O O Hf O O O Hf O Hf O O O O O O Hf O O Hf O O O O O Hf O Hf O Hf O Hf O Hf Hf O Hf Hf Hf O Hf O O Hf O O Hf O Hf O Hf O O O O O O O O Hf Hf O Hf O O O O Hf O Hf O O O In In O O O Ta O O O O O In O O Ta O O O O In In In", "tags": "1011100100000111101111000110011001011110001000101000001011010010000110101212212112111221121111211222112222122221212121221122122111121112222112121111111111111111111111", "positions_angstrom": [[7.24, 8.33, 11.421], [4.267, 9.809, 8.64], [1.663, 1.453, 11.173], [2.149, 7.87, 15.04], [0.485, 2.423, 10.65], [1.011, 0.326, 6.593], [6.202, 9.382, 6.72], [8.253, 2.543, 13.025], [4.406, 6.244, 7.062], [1.91, 1.123, 5.491], [3.037, 5.492, 7.452], [6.726, 3.792, 5.032], [10.164, 8.204, 6.48], [1.236, 6.553, 9.68], [7.671, 2.247, 11.525], [0.917, 0.19, 11.859], [9.084, 4.191, 10.571], [7.624, 4.59, 7.45], [1.846, 9.095, 10.102], [9.765, 3.163, 12.881], [2.484, 2.311, 12.237], [2.709, 1.002, 10.021], [8.337, 10.475, 7.71], [10.288, 6.881, 9.022], [7.386, 8.302, 8.759], [2.053, 4.098, 9.254], [8.418, 1.08, 13.697], [5.408, 3.419, 7.314], [9.9, 5.67, 8.016], [0.552, 9.271, 11.142], [7.754, 0.335, 14.943], [10.489, 1.35, 7.298], [3.357, 1.663, 6.018], [1.939, 5.279, 10.362], [8.288, 2.269, 6.378], [0.936, 4.846, 11.599], [3.342, 5.621, 11.124], [4.978, 6.522, 13.155], [8.276, 8.324, 10.199], [9.252, 4.658, 5.528], [2.946, 2.609, 7.299], [0.332, 9.541, 5.867], [8.871, 0.103, 16.054], [2.288, 4.052, 7.628], [7.985, 3.82, 6.06], [8.599, 2.178, 9.014], [7.966, 3.083, 10.18], [4.647, 9.438, 7.099], [2.725, 10.117, 9.18], [0.233, 6.815, 5.845], [1.908, 10.267, 7.817], [6.268, 4.406, 8.303], [8.918, 1.454, 7.617], [4.84, 5.424, 5.696], [3.696, 2.476, 13.27], [10.433, 8.205, 8.094], [9.543, 9.396, 10.431], [6.572, 3.807, 9.75], [7.622, 9.087, 7.374], [9.122, 6.938, 10.119], [4.16, 0.255, 6.246], [5.475, 5.844, 8.27], [10.333, 3.663, 11.457], [4.175, 7.852, 6.852], [10.364, 5.351, 6.484], [8.543, 8.26, 6.321], [1.026, 4.237, 6.626], [3.933, 5.379, 12.63], [8.209, 6.562, 17.753], [4.233, 2.712, 5.102], [4.566, 1.146, 13.411], [5.255, 3.833, 5.717], [8.337, 7.745, 19.909], [6.984, 0.807, 23.593], [7.126, 2.714, 19.49], [6.987, 4.306, 23.603], [1.733, 0.805, 23.594], [8.791, 9.799, 18.615], [3.028, 9.547, 23.224], [7.216, 6.666, 14.893], [7.199, 6.109, 19.472], [9.754, 2.555, 21.834], [6.174, 0.86, 19.917], [9.894, 5.868, 14.331], [3.683, 0.609, 16.227], [9.426, 7.807, 23.646], [7.032, 6.053, 21.641], [4.531, 4.462, 18.142], [5.826, 4.308, 19.938], [7.029, 9.557, 21.636], [1.898, 6.05, 19.425], [3.16, 2.718, 17.694], [3.292, 0.918, 19.635], [3.096, 7.712, 19.682], [7.033, 2.563, 21.639], [5.684, 6.133, 18.131], [9.894, 4.051, 18.06], [1.781, 6.051, 21.641], [3.031, 2.551, 23.227], [6.985, 7.808, 23.594], [7.11, 9.446, 19.579], [8.347, 4.413, 19.422], [8.28, 9.553, 23.22], [4.501, 9.549, 21.834], [0.367, 0.805, 22.12], [8.281, 2.553, 23.224], [5.79, 9.636, 18.041], [8.281, 6.054, 23.226], [3.03, 6.048, 23.229], [0.366, 7.804, 22.12], [4.174, 7.801, 23.651], [4.567, 0.798, 18.093], [4.179, 4.299, 23.653], [8.668, 2.134, 18.332], [5.615, 7.801, 22.123], [0.606, 7.87, 19.965], [4.503, 6.051, 21.84], [9.909, 0.637, 17.612], [1.733, 7.8, 23.596], [0.37, 4.304, 22.124], [0.272, 5.976, 18.193], [1.922, 9.541, 19.57], [9.426, 0.801, 23.645], [9.752, 9.555, 21.828], [6.545, 1.231, 15.64], [4.174, 0.796, 23.647], [1.783, 2.561, 21.64], [0.805, 4.008, 16.281], [0.578, 4.152, 19.94], [0.696, 0.74, 19.992], [4.533, 7.863, 18.179], [5.62, 4.303, 22.128], [3.246, 9.53, 18.025], [1.963, 2.538, 19.579], [2.912, 2.812, 14.68], [4.506, 2.553, 21.84], [1.779, 9.552, 21.637], [9.429, 4.302, 23.647], [5.615, 0.801, 22.121], [5.798, 7.866, 19.953], [9.718, 7.845, 18.325], [1.736, 4.304, 23.602], [0.698, 9.437, 17.864], [9.754, 6.054, 21.837], [6.604, 3.407, 15.73], [3.845, 6.42, 15.38], [5.774, 2.661, 17.922], [4.882, 4.571, 16.085], [6.882, 9.52, 14.377], [1.898, 2.554, 16.206], [2.729, 5.586, 13.745], [4.624, 8.22, 16.076], [0.509, 8.093, 12.204], [4.473, 3.853, 12.832], [3.193, 6.128, 17.645], [1.018, 6.809, 13.626], [0.648, 2.344, 18.036], [9.722, 7.784, 16.263], [8.772, 6.227, 15.753], [3.088, 4.364, 19.617], [8.496, 4.348, 16.501], [0.98, 0.877, 16.032], [7.322, 3.53, 13.862], [6.746, 7.645, 13.199], [5.016, 10.306, 14.908], [2.077, 9.522, 16.172]]}, "run_times": ["melt and quench of 2 cells with the learned potential PET-MAD, 64 runs (166 atoms): 2,047 to 6,101 s each on 4 vCPUs (AMD EPYC, Intel Xeon).", "r²SCAN relaxation, 128 runs (166 atoms): 127 to 1,337 s each on 16 vCPUs (AMD EPYC, Intel Xeon).", "HSE06 single point, 4 runs (166 atoms): 655 to 1,292 s each on 16 vCPUs (AMD EPYC, Intel Xeon)."]}